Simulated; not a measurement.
{"reaction": "AlH → Al + H", "what": "Loss of H from aluminium monohydride as a radical, in the gas", "about": "Each species is calculated as one uncharged molecule in vacuum, in its lowest form found, whatever its form in a real solid, liquid or vapour. Molecules are chosen to fill series, and some have never been made.", "series": ["Loss of H from MH as a radical, in the gas", "Loss of X from AlX as a radical, in the gas", "Loss of H from AlHₙ as a radical, in the gas"], "method": {"program": "Our DFT code, in Gaussian basis sets, with all electrons and scalar relativity (X2C).", "structures": "Shapes, conformers and spins were searched with the learned potential OrbMol-v2. The lowest few of each spin were then relaxed in PBE0-D3(BJ), which also gave the harmonic vibrations. That used x2c-TZVPPall on C and H, and the energies' basis on other atoms.", "energies": "Single points on those structures, each with a search for lower electronic states, in x2c-TZVPPall (quadruple zeta from K on) with added diffuse functions, and with no counterpoise correction. Open shells are unrestricted, and so is a singlet where that lowers it. Each species has the spin that is lowest in ωB97M-V, which is the main method. ωB97M(2) is a double hybrid.", "CCSD(T)": "On restricted Hartree–Fock orbitals, in x2c-TZVPPall, plus MP2's change on going to x2c-QZVPPall with added diffuse functions. Hf to Hg instead have cc-pwCVTZ-PP and cc-pwCVQZ-PP, with core potentials. The valence is correlated, with any shells just under it, and the rest is frozen. It isn't extrapolated to a complete basis.", "ωB97M-V in PySCF": "A repeat in a second code, PySCF, on the same structures, in def2-TZVPPD, which has core potentials beyond Kr and otherwise no relativity.", "thermal_terms": "An ideal gas at 1 bar, of rigid rotors with PBE0-D3(BJ)'s unscaled harmonic vibrations. The entropy of modes under about 100 cm⁻¹ is damped by Grimme's formula. Only one conformer counts, so entropies and free energies of floppy molecules are rough. All the methods share these terms, and the spin–orbit shift.", "charges_and_bond_orders": "Intrinsic charges and spin populations come from our DFT code's own form of intrinsic atomic orbitals, and bond orders are Wiberg–Mayer indices in similar orbitals.", "spin_orbit_coupling": "Only degenerate radicals' first-order lowering is counted, from their PBE0 orbitals, or for a free atom from our DFT code's built-in PBE atom."}, "check_against_measurements": "This reaction counts as unchecked, as the check had too few cases like it. On 36 measured main-group bond enthalpies (nearly all to H, halogens or alkyls, and none of them to Ga or In), ωB97M-V is off by a mean of 10 kJ/mol (3.1%), and passes the marks that were set beforehand.", "check_of_the_search": "Of 139 random reactions that were searched again, with 2.5 times the effort and other random starts, 0 of 263 species and 2 of 32 saddles came out over 4 kJ/mol lower. The largest fall in a barrier was 41 kJ/mol (13%). The reaction enthalpies moved by a mean of 0.1 kJ/mol (0.04%). That leaves out 1 whose repeat hadn't ended.", "products_less_reactants": {"enthalpy_at_298_K_kJ_per_mol": {"ωB97M-V": 306.5, "PBE0-D3(BJ)": 283.7, "r²SCAN-D4": 286.2, "ωB97M(2)": 302.7, "CCSD(T)": 300.5, "ωB97M-V in PySCF": 307.8}, "agreement": "The 6 values agree on its sign. They span 24 kJ/mol, or 8% of ωB97M-V's.", "its_parts_kJ_per_mol": {"ωB97M-V electronic energy": 312.8, "spin–orbit shift": -0.9, "PBE0-D3(BJ) zero-point energy": -9.8, "heating to 298 K": 4.5}, "PBE0-D3(BJ)_entropy_at_298_K_J_per_mol_K": 91, "ωB97M-V_Gibbs_energy_at_1_bar_kJ_per_mol": {"298 K": 279, "500 K": 260, "700 K": 240}, "D3(BJ)_dispersion's_part_of_PBE0's_value_kJ_per_mol": 1.1}, "the_broken_bond_in_PBE0-D3(BJ)": {"ligand": "H", "distances_Å": {"Al–H": 1.665}, "bond_order": 0.94, "relaxed_force_constant_N_per_m": 153, "ligand's_intrinsic_charge_e": -0.26, "ligand's_Bader_charge_e": -0.78, "electronic_energy_to_part_the_unrelaxed_fragments_kJ_per_mol": 289, "their_relaxation_afterwards_kJ_per_mol": {"the rest": 0, "the ligand": 0}}, "ceilings_on_the_rate": {"method": "A rough ceiling, as no path was searched: the equilibrium constant, times the rate at which the two products would rejoin if every collision of hard spheres 5 Å across did so, and at most kT/h. A barrier to rejoining, a change of spin or the need to line up makes the real rate lower, perhaps by powers of ten. It's the forward rate alone, in the high-pressure limit, so a small molecule at a reactor's pressure can be far slower, and a surface far faster. The rates aren't checked against measurements, and an error of 10 kJ/mol changes one 8-fold at 300 °C. The methods share their entropies, whose error can be tenfold too, and isn't in the spread.", "200 °C": {"log10_of_the_rate_per_s": {"ωB97M-V": -18.4, "PBE0-D3(BJ)": -15.9, "r²SCAN-D4": -16.2, "ωB97M(2)": -18.0, "CCSD(T)": -17.8}, "spread_across_methods_in_powers_of_ten": 2.5, "in_ωB97M-V": {"set_by": "the products' parting", "ΔH_kJ_per_mol": 309, "log10_of_the_prefactor_of_exp(−ΔH/RT)_per_s": 15.7}}, "300 °C": {"log10_of_the_rate_per_s": {"ωB97M-V": -12.5, "PBE0-D3(BJ)": -10.4, "r²SCAN-D4": -10.7, "ωB97M(2)": -12.2, "CCSD(T)": -12.0}, "spread_across_methods_in_powers_of_ten": 2.1, "in_ωB97M-V": {"set_by": "the products' parting", "ΔH_kJ_per_mol": 310, "log10_of_the_prefactor_of_exp(−ΔH/RT)_per_s": 15.7}}, "400 °C": {"log10_of_the_rate_per_s": {"ωB97M-V": -8.3, "PBE0-D3(BJ)": -6.6, "r²SCAN-D4": -6.8, "ωB97M(2)": -8.0, "CCSD(T)": -7.9}, "spread_across_methods_in_powers_of_ten": 1.8, "in_ωB97M-V": {"set_by": "the products' parting", "ΔH_kJ_per_mol": 311, "log10_of_the_prefactor_of_exp(−ΔH/RT)_per_s": 15.8}}}, "species": [{"species": "AlH", "name": "aluminium monohydride", "formula": "HAl", "spin": "singlet", "spins_tried": ["singlet", "triplet"], "starts_relaxed": {"by the learned potential": 14, "by DFT, until clearly higher": 2}, "in_PBE0-D3(BJ)": {"bonds_to_the_centre": [{"ligand": "H", "count": 1, "distances_Å": {"Al–H": 1.665}, "bond_order": 0.94, "relaxed_force_constant_N_per_m": 153, "ligand's_intrinsic_charge_e": -0.26}], "centre's_charge_e": {"intrinsic": 0.26, "Bader": 0.78}, "dipole_moment_D": 0.12, "highest_filled_level_eV": -5.83, "orbital_gap_eV": 4.01, "zero_point_energy_kJ_per_mol": 9.8, "entropy_at_298_K_J_per_mol_K": 188, "strongest_harmonic_infrared_bands_[cm⁻¹,km/mol]": [[1635, 704]], "atoms_Å": "Al 0.000 0.000 0.000; H -1.273 0.524 0.938"}}, {"species": "Al", "name": "aluminium atom", "formula": "Al", "spin": "doublet", "⟨S²⟩_in_ωB97M-V": 0.751, "spins_tried": ["doublet", "quartet"], "in_PBE0-D3(BJ)": {"centre's_intrinsic_spin_population": 1.0, "dipole_moment_D": 0.0, "highest_filled_level_eV": -3.89, "orbital_gap_eV": 1.89, "zero_point_energy_kJ_per_mol": 0.0, "entropy_at_298_K_J_per_mol_K": 165, "atoms_Å": "Al 0.000 0.000 0.000"}}, {"species": "H", "name": "hydrogen atom", "formula": "H", "smiles": "[H]", "spin": "doublet", "⟨S²⟩_in_ωB97M-V": 0.75}], "run_times": ["search over shapes, conformers and spins, with the learned potential OrbMol-v2 (2 atoms): 13 s on 4 vCPUs (Intel Xeon).", "PBE0-D3(BJ) relaxations and vibrations, in our DFT code, 3 runs (1 to 2 atoms): 4 to 14 s each on 4 vCPUs (AMD EPYC, Intel Xeon).", "single points in four functionals, with PBE0's charges and bond orders, in our DFT code, 3 runs (1 to 2 atoms): 7 to 17 s each on 4 vCPUs (AMD EPYC, Intel Xeon).", "CCSD(T) in a triple-zeta basis, and MP2 in a quadruple-zeta one, in our DFT code, 3 runs (1 to 2 atoms): 2 to 6 s each on 4 vCPUs (AMD EPYC).", "PBE0-D3(BJ) single points of the two unrelaxed fragments, in our DFT code (1 atoms): 7 s on 4 vCPUs (AMD EPYC)."]}